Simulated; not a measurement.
{"step": "IrCl3* + Al* → IrCl2* + AlCl*", "face": "Ir(111)", "about": "Part of a network of reactions for the thermal atomic layer deposition of Ir on itself. The slab was cut from the crystal at rev-vdW-DF2's lattice (a = 3.859 Å), and is 11.1 Å thick, with its lowest 67% of atoms held. In rev-vdW-DF2's tests of this slab with Cl, CO and an adatom, a finer k-mesh than the energies' moved an energy of adsorption by up to 0.02 eV (1.0%), a wider cell (where the site was the same) by 0.05 eV (2.3%), and more held layers by 0.06 eV (2.9%), where the percentages are of those energies' mean size.", "method": "Plane-wave PAW DFT in our DFT code. rev-vdW-DF2 made the structures and vibrations, from starts that learned potentials proposed, and r²SCAN+rVV10, optB88-vdW and RPBE are single points on those structures. optB88-vdW is close kin to rev-vdW-DF2, so their agreement shows little, and RPBE has no dispersion, so it binds large fragments too weakly. A star marks what is adsorbed. Each fragment is alone in its cell on a clean face, where a film that grows is crowded and rough. Energies are electronic, with no zero-point energy unless they say so. The slab is Ir96, with its lowest 64 atoms held, in a cell of 1.03 nm² by 30 Å, with a dipole correction. Its k-mesh is 2×2 shifted for structures and 3×3 shifted for energies, which are extrapolated from a Gaussian smearing of 0.2 eV. Each energy had a search for lower electronic states. rev-vdW-DF2's also tested for a magnet, and the other methods have spin only where it found one. Wavenumbers are with the slab held still, so by the reduced mass the stretch of a bond to one of its atoms is too low, by up to about half where that atom is much the lighter. Reactants and products are each at their lowest found, and apart, from runs that aren't among those timed here. For a metal complex that any cycle doses, a whole silane, H2, O2, O3 and N2O, that is only among the forms in which it lands from the gas. Atoms count as bonded within 1.22 times the sum of their covalent radii plus 0.1 Å, and hollows of different stacking aren't told apart.", "search": "The learned potential PET-MAD began 18 scans and 40 guesses with the bonds half made, and refined the lowest, which it also tried at 24 other places. Another learned potential climbed from 32 copies of the lowest tops. DFT tried 2 of the lowest paths, and a lower one may exist. Moves between sites and conformers are taken to be faster than the step. One calculator jumped between all these structures, which is the likely cause of any warning on its trajectory's energy.", "known_errors": ["Against 15 barriers of small molecules on Ru, Rh, Ir and NiAl, derived from measurements (three are those of functionals that match molecular beams, one of them RPBE), the mean absolute error was 0.41 eV (46% of the mean size) in rev-vdW-DF2, 0.50 (55%) in r²SCAN+rVV10, 0.35 (39%) in optB88-vdW and 0.16 (18%) in RPBE. On average rev-vdW-DF2 put the 7 from the gas 0.56 eV (77%) too low, the 5 splittings on the surface 0.29 eV (31%) too low and the 3 recombinations 0.28 eV (22%) too high. In rev-vdW-DF2, 29 differences between them of over 0.2 eV (0.87 on average) were 58% off, and 86% had the right sign. So rev-vdW-DF2 missed our pass mark (0.2 eV and 25%, with differences under 50% off and 85% right in sign). RPBE met it. Trends between faces are barely tested. No measured case had a halogen, a precursor or a large ligand, or was on Mo or a silicide.", "In all 26 whole reactions that were checked against tabulated enthalpies (of metal halides, carbonyls and RuO₄), all four methods put the way from the gaseous precursor to the film too far uphill, by a mean 1.6 to 1.9 eV a molecule (47% to 57% of the mean size). Their spread doesn't show this error, and how it's shared among the steps is unknown.", "A random 162 steps were searched again on PET-MAD alone, about three times as hard and from another seed. In rev-vdW-DF2 its top was over 0.1 eV lower (about 14% of a typical barrier) in 24, and that much higher in 11. Only 10 of the lower ones were converged saddles that lead to the products, and those were at most 0.5 eV lower.", "As a test of the program alone, VASP made r²SCAN+rVV10 single points on the same structures for 1099 steps of smaller fragments without spin. Its barriers differed from our DFT code's by a mean 0.004 eV (0.6% of their mean size), and by at most 0.03."], "outcome": "The top is a saddle that was converged on DFT's forces, with a negative curvature along its mode. DFT relaxations from its two sides gave the structures before and after it. Those could stop at 0.05 eV/Å, so either may be a shelf and no true minimum.", "top_above_the_reactants_eV": {"rev-vdW-DF2": -0.39, "r²SCAN+rVV10": -0.38, "optB88-vdW": -0.38, "RPBE": -0.4, "range": "0.02 eV, 5% of their mean size (0.01 eV without RPBE)"}, "reaction_energy_eV": {"rev-vdW-DF2": -1.28, "r²SCAN+rVV10": -1.34, "optB88-vdW": -1.34, "RPBE": -1.73, "range": "0.45 eV, 32% of their mean size (0.06 eV without RPBE)", "signs": "agree"}, "rates": {"about": "By transition-state theory, at kT/h over the highest in free energy of the top and the two sides, with no tunnelling, diffusion or count of equivalent paths. Where two fragments meet, a constant is per site, and is to be multiplied by both coverages. The adsorbate's atoms vibrate harmonically on a rigid slab, with imaginary modes and those under 50 cm⁻¹ raised to that, which understates the entropy of what is loosely bound.", "°C": [200, 300, 400], "forward": "In every method its free energy only falls, so it's at the theory's ceiling of kT/h, about 1e13 per s.", "backward": {"rev-vdW-DF2_zero_point_change_to_the_top_eV": 0.0, "rev-vdW-DF2_prefactor_over_the_top_at_300_°C_per_s": "1.7e+11", "log10_rate_constant_per_s": {"rev-vdW-DF2": [-2.1, 0.4, 2.1], "r²SCAN+rVV10": [-2.8, -0.2, 1.6], "optB88-vdW": [-2.8, -0.2, 1.6], "RPBE": [-6.9, -3.6, -1.3], "range": [4.8, 4.0, 3.4], "range_without_RPBE": [0.7, 0.6, 0.5]}}}, "in_rev-vdW-DF2": {"apart": {"IrCl3*": "Ir to 2 Ir; Cl to 1 Ir (×2)", "Al*": "Al to 3 Ir", "AlCl*": "Al to 3 Ir", "IrCl2*": "Ir to 3 Ir; Cl to 1 Ir"}, "along_the_path": {"before": {"eV_against_the_top_on_the_structures_mesh": -0.01, "parting_Ir1–Cl2_Å": 2.32, "forming_Cl2–Al5_Å": 3.58, "bonded": "Ir to 3 Ir; Cl to 1 Ir (×2); Al to 3 Ir"}, "top": {"eV_against_the_top_on_the_structures_mesh": 0.0, "parting_Ir1–Cl2_Å": 2.35, "forming_Cl2–Al5_Å": 3.25, "bonded": "Ir to 3 Ir; Cl to 1 Ir (×2); Al to 3 Ir"}, "after": {"eV_against_the_top_on_the_structures_mesh": -0.89, "parting_Ir1–Cl2_Å": 3.57, "forming_Cl2–Al5_Å": 2.11, "bonded": "Ir to 3 Ir; Cl to 1 Ir (×2); Al to 3 Ir"}}, "at_the_top": {"bonds_to_the_slab_Å": {"Ir1–Ir(s)": [2.55, 2.84, 2.85], "Cl3–Ir(s)": [2.41], "Cl4–Ir(s)": [2.41], "Al5–Ir(s)": [2.37, 2.66, 2.66]}, "own_bonds_Å": {"Ir1–Cl2": 2.35, "Ir1–Cl3": 2.4, "Ir1–Cl4": 2.4, "Ir1–Al5": 2.35}, "bader_charge_e": 0.6, "bader_charges_e": {"Ir1": -0.06, "Cl2": -0.43, "Cl3": -0.3, "Cl4": -0.3, "Al5": 1.69}, "work_function_eV": {"clean": 5.75, "with_it": 5.85}, "d_band_centre_of_the_bonded_atoms_when_clean_eV": -2.13, "largest_move_of_a_slab_atom_Å": 0.11, "wavenumbers_cm-1": "43i 57 75 83 84 88 110 133 220 225 232 237 272 314 398", "structure_Å": "Ir1 0.00 0.00 2.22; Cl2 -0.27 -0.17 4.55; Cl3 -0.43 2.35 2.42; Cl4 1.82 -1.55 2.42; Al5 -2.03 -1.17 2.01; Ir(s) 1.04 0.60 -0.04; Ir(s) -0.35 -1.79 0.04; Ir(s) -1.74 0.60 0.04; Ir(s) -0.37 2.95 0.09; Ir(s) 2.37 -1.79 0.09; Ir(s) -3.18 -1.83 0.05"}}, "notes": ["In rev-vdW-DF2, r²SCAN+rVV10, optB88-vdW, RPBE the top lies below the reactants or the products, so the barrier is only the rise to the higher of those."], "notes_on_the_results": {"doubts": ["IrCl2* is 0.15 eV higher in rev-vdW-DF2 in the lowest pose found with no bond past the usual limit.", "The minimum just before the top, with the reactants side by side, lies 0.36 eV below them apart, so the barrier from there is that much higher."]}, "run_times": ["a search for a fragment's poses with the learned potential PET-MAD (100 atoms): 907 s on 16 vCPUs (AMD EPYC).", "a search for a step's saddles with the learned potential PET-MAD (101 atoms): 1,547 s on 16 vCPUs (AMD EPYC).", "rev-vdW-DF2 search for a saddle and its ends in our DFT code, with the learned potential PET-MAD choosing the steps (101 atoms): 1,750 s on 16 vCPUs (Intel Xeon).", "rev-vdW-DF2 relaxation of a slab in our DFT code (96 atoms): 58 s on 16 vCPUs (AMD EPYC).", "rev-vdW-DF2 single point on a slab in our DFT code, with a search for lower electronic states, 3 runs (96 to 101 atoms): 37 to 485 s each on 16 vCPUs (AMD EPYC).", "r²SCAN+rVV10 single point on a slab in our DFT code, with a search for lower electronic states, 2 runs (96 to 101 atoms): 274 to 276 s each on 16 vCPUs (AMD EPYC).", "optB88-vdW single point on a slab in our DFT code, with a search for lower electronic states, 2 runs (96 to 101 atoms): 70 to 220 s each on 16 vCPUs (AMD EPYC, Intel Xeon).", "RPBE single point on a slab in our DFT code, with a search for lower electronic states, 2 runs (96 to 101 atoms): 52 to 169 s each on 16 vCPUs (AMD EPYC, Intel Xeon).", "searches for saddles and their ends with a learned potential, and not DFT (101 atoms): 19 s on one shared H100.", "rev-vdW-DF2 force constants of an adsorbate by finite differences in our DFT code (101 atoms): 2,254 s on 16 vCPUs (Intel Xeon)."]}